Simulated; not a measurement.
{"formula": "TaVFe", "space_group": "Imma", "property": "relaxed structure and formation energy", "method": {"name": "r²SCAN", "program": "dft", "known_error": "On magnetic metals in our tests, it missed measured formation enthalpies by 0.08 eV per atom and volumes by 2% on average. Its competing phases and elements may have used any of our builds. Put on one zero, their energies agreed within 0.13 meV per atom in nine of ten, but about one magnetic run in fifty ended in another state."}, "notes": ["A learned potential took the relaxation's first steps, and DFT finished it. No distortion of lower symmetry was looked for, except any that an order of spins or orbitals brings, so the crystal may be unstable against one.", "The values with spin–orbit coupling rest on a further run, with no atom moved and the spins started along c. All the others leave it out.", "The hull is built from a list of measured and predicted phases of these elements, in the same method. Most of those were relaxed by a learned potential and then loosely by DFT, which in a few left the potential's cell as it was.", "In our tests the cohesive energies of 22 transition metals missed by 0.4 eV per atom on average, and a compound carries its elements' errors in proportion.", "The states at the Fermi level are averaged over about 0.1 eV.", "The formation energy is relative to bcc Ta, bcc V and ferromagnetic bcc Fe.", "Our list of phases has no other structure of this formula, so none was compared.", "r²SCAN puts the magnetic metals Cr, Fe and Co too low in energy beside many of their compounds, so one that has been made can seem unstable, most of all where that element is among its competing phases. In our tests, the formation energies of CoSb, Co₂P, Zr₂Co, HfCo₂, FeGe, FeSi and Cr₃Si lay about 0.1 to 0.2 eV per atom above measured ones, but those of Pt's alloys with Cr or Fe (CrPt₃, FePt, FePt₃ and Fe₃Pt) lay about as far below.", "r²SCAN can give a metal moments that are too large, or that the real one lacks, and can choose the wrong order."], "values": {"formation_energy_eV_per_atom": -0.123, "energy_above_hull_meV_per_atom": 20, "cohesive_energy_eV_per_atom": 5.89, "band_gap_eV": 0.0, "states_at_fermi_level_per_eV_per_atom": 0.81, "unenhanced_sommerfeld_coefficient_mJ_per_K2_per_mol_of_atoms": 1.91, "density_g_per_cm3": 11.34, "volume_Å3_per_atom": 14.04, "magnetic_order": "ferrimagnetic", "kind_of_order_is_decided_in_this_method": true, "net_moment_μB_per_formula_unit": 1.52, "formation_energy_with_spin_orbit_eV_per_atom": -0.127, "band_gap_with_spin_orbit_eV": 0.0, "states_at_fermi_level_with_spin_orbit_per_eV_per_atom": 0.8, "dimensions_of_bonding": 3, "is_polar": false, "nearest_neighbours_Å": {"Fe–Fe": 2.46, "V–Fe": 2.46, "Ta–Fe": 2.88}, "neighbours": {"Ta": "6 Fe (2 at 2.88 and 4 at 2.89 Å), 6 V (4 at 2.88 and 2 at 2.89 Å) and 4 Ta (2 at 3.01 and 2 at 3.02 Å)", "V": "4 Fe at 2.46 Å, 2 V at 2.46 Å and 6 Ta (4 at 2.88 and 2 at 2.89 Å) [icosahedron]", "Fe": "2 Fe at 2.46 Å, 4 V at 2.46 Å and 6 Ta (2 at 2.88 and 4 at 2.89 Å) [icosahedron]"}, "lowest_mixture_of_other_formulas": [{"formula": "Ta2VFe3", "space_group": "P6_3/mmc", "share_of_atoms": 0.5, "formation_energy_eV_per_atom": -0.139, "structure_is_by_analogy": true}, {"formula": "Ta2V3Fe", "space_group": "R-3m", "share_of_atoms": 0.5, "formation_energy_eV_per_atom": -0.148, "structure_is_by_analogy": true}], "energy_above_that_mixture_meV_per_atom": 20}, "structure": {"cell": {"a": 4.927, "b": 4.913, "c": 6.96}, "sites": [["Ta", "4e", 0, 0.25, 0.6256], ["V", "4c", 0.25, 0.25, 0.25], ["Fe", "4a", 0, 0, 0]], "relaxed_in": "r²SCAN", "before_relaxation": {"source": "a calculated one from the Alexandria database", "space_group": "Imma", "cell": {"a": 4.887, "b": 5.002, "c": 6.845}, "sites": [["Ta", "4e", 0, 0.25, 0.6266], ["V", "4c", 0.25, 0.25, 0.25], ["Fe", "4a", 0, 0, 0]]}}, "notes_on_the_results": {"notes": ["The relaxed crystal is itself among the listed phases, one from Alexandria."]}, "run_times": {"relaxation_and_ground_state": ["The learned potential PET-OMat, first guess at the structure, which DFT may not use (6 atoms): 9 s on 4 vCPUs (AMD EPYC).", "r²SCAN single point, 5 runs (6 atoms, spin-polarised): from 14 s (5×5×5 k-mesh) to 2.3 min (7×7×7 k-mesh, light settings) on 4 vCPUs (AMD EPYC), summing to 5.5 min.", "r²SCAN relaxation, 5 runs (spin-polarised): from 14 s (6 atoms, 8×8×8 k-mesh, 6 steps) to 81 s (24 atoms, 128 k-points, 6 steps) on 16 vCPUs (AMD EPYC), summing to 2.7 min.", "r²SCAN relaxation (6 atoms, 432 k-points, 5 steps): 14 s on 4 vCPUs (AMD EPYC).", "r²SCAN single point, 11 runs: from 7 s (6 atoms, 7×7×7 k-mesh, light settings) to 27 s (6 atoms, 10×10×10 k-mesh, spin-polarised) on 4 vCPUs (AMD EPYC), summing to 3.2 min.", "r²SCAN single point, 9 runs (spin-polarised): from 12 s (12 atoms, 192 k-points, light settings) to 57 s (24 atoms, 256 k-points) on 16 vCPUs (AMD EPYC), summing to 3.6 min.", "r²SCAN single point with band energies (6 atoms, 1,024 k-points, bands at 369 k-points, spin-polarised): 14 s on 16 vCPUs (AMD EPYC).", "r²SCAN single point with density of states (6 atoms, 6×6×6 k-mesh, 12×12×12 k-mesh for the density of states, spin-polarised): 8 s on 16 vCPUs (AMD EPYC).", "r²SCAN+SOC single point with density of states (6 atoms, 6×6×6 k-mesh, 12×12×12 k-mesh for the density of states): 27 s on 16 vCPUs (AMD EPYC).", "Together these used 2.5 vCPU-hours."]}}